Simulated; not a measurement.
{"formula": "Ag2CoF6", "space_group": "P4_2/mnm", "property": "relaxed structure and formation energy", "method": {"name": "r²SCAN+U (U = 2.3 eV on Co)", "program": "dft", "known_error": "On oxides and halides with a U in our tests, it missed measured formation enthalpies by 0.03 eV per atom and volumes by 1% on average. Its competing phases and elements may have used any of our builds. Put on one zero, their energies agreed within 0.13 meV per atom in nine of ten, but about one magnetic run in fifty ended in another state."}, "notes": ["A learned potential took the relaxation's first steps, and DFT finished it. No distortion of lower symmetry was looked for, except any that an order of spins or orbitals brings, so the crystal may be unstable against one.", "The hull is built from a list of measured and predicted phases of these elements, in the same method. Most of those were relaxed by a learned potential and then loosely by DFT, which in a few left the potential's cell as it was.", "The energies of the metals with a U, and of O₂, F₂ and Cl₂, each have a shift that is fitted to measured formation enthalpies.", "In our tests on fluorides of Cr and Co, the method favoured the metal's higher valence by about 0.2 eV per metal atom, which bears on the energy above the hull.", "The states at the Fermi level are averaged over about 0.1 eV.", "A label such as F1 counts that element's sites, in the structure's order.", "The formation energy is relative to fcc Ag, Co's fitted energy and F₂'s fitted energy.", "r²SCAN+U can choose the wrong magnetic order, or give one to a crystal that really has none."], "caution": "Some of these results are doubtful; see the notes after them.", "structure": {"cell": {"a": 4.931, "c": 10.278}, "sites": [["Ag", "4e", 0, 0, 0.3369], ["Co", "2a", 0, 0, 0], ["F", "4f", 0.2638, 0.2638, 0], ["F", "8j", 0.3114, 0.3114, 0.3574]], "relaxed_in": "r²SCAN+U (U = 2.3 eV on Co)", "before_relaxation": {"source": "a guess, made by putting other elements into another crystal's structure, and relaxing or resizing it with learned potentials", "space_group": "P4_2/mnm", "cell": {"a": 4.94, "c": 10.241}, "sites": [["Ag", "4e", 0, 0, 0.3367], ["Co", "2a", 0, 0, 0], ["F", "4f", 0.2646, 0.2646, 0], ["F", "8j", 0.3235, 0.3235, 0.3656]]}}, "values": {"formation_energy_eV_per_atom": -1.664, "energy_above_hull_meV_per_atom": 24, "band_gap_eV": 0.0, "states_at_fermi_level_per_eV_per_atom": 0.4, "unenhanced_sommerfeld_coefficient_mJ_per_K2_per_mol_of_atoms": 0.95, "density_g_per_cm3": 5.16, "volume_Å3_per_atom": 13.88, "magnetic_order": "ferrimagnetic", "kind_of_order_is_decided_in_this_method": false, "net_moment_μB_per_formula_unit": 3.0, "dimensions_of_bonding": 3, "is_polar": false, "nearest_neighbours_Å": {"Co–F": 1.84, "Ag–F": 2.18}, "neighbours": {"Ag": "6 F (2 at 2.18, 2 at 2.35 and 2 at 2.39 Å) [AgF₆ octahedron, angles 67 to 102°]", "Co": "6 F (2 at 1.84 and 4 at 1.97 Å) [CoF₆ octahedron, angles 84 to 96°]", "F1": "1 Co at 1.84 Å and 2 Ag at 2.35 Å", "F2": "1 Co at 1.97 Å and 2 Ag at 2.18 and 2.39 Å"}, "shortest_distances_of_other_pairs_Å": {"Ag–Ag": 3.35, "Ag–Co": 3.46}, "lowest_mixture_of_other_formulas": [{"formula": "AgCoF4", "space_group": "P2_1/c", "share_of_atoms": 0.667, "formation_energy_eV_per_atom": -1.86, "structure_is_by_analogy": true}, {"formula": "AgF2", "space_group": "Pbca", "share_of_atoms": 0.333, "formation_energy_eV_per_atom": -1.342, "structure_is_from": "the Materials Project"}], "energy_above_that_mixture_meV_per_atom": 24}, "notes_on_the_results": {"notes": ["Through its 6 F, Ag shares edges with 1 Ag and 1 Co, and corners with 4 Ag (Ag–F–Ag 118°) and 4 Co. Through its 6 F, Co shares edges with 2 Ag, and corners with 8 Ag.", "Learned potentials relaxed some other structures of this formula and put them higher, and DFT didn't calculate them, so one may still be lower.", "The magnetic order is undecided, since the lowest states are too close to rank with confidence.", "Occupations of the d shells' natural orbitals, out of 1 for each spin, with U = 2.3 eV on Co: Co, majority 1.00 × 3, 0.99, 0.98 and minority 1.00, 0.33, 0.18, 0.15, 0.11.", "The electrons with a U may settle in several states, and this is the lowest that a search found in this cell.", "The crystal comes out as a metal with its U, which suits insulators: a U favours moments, and an order of charges or orbitals that would open a gap can be missed."]}, "run_times": {"relaxation_and_ground_state": ["The learned potential PET-OMat, first guess at the structure, which DFT may not use (18 atoms): 9 s on 4 vCPUs (AMD EPYC).", "r²SCAN+U single point, 21 runs (18 atoms): from 8 s (18 k-points, spin-polarised, light settings) to 48 s (100 k-points, spin-polarised, light settings) on 4 vCPUs, summing to 9.0 min.", "r²SCAN+U single point, 9 runs (spin-polarised): from 13 s (18 atoms, 384 k-points) to 29 s (36 atoms, 64 k-points, light settings) on 16 vCPUs (AMD EPYC), summing to 3.0 min.", "r²SCAN+U search for the lowest filling of the orbitals, 2 runs (18 atoms, spin-polarised, light settings): 11 s (18 k-points) and 3.0 min (8 k-points) on 4 vCPUs (AMD EPYC).", "r²SCAN+U relaxation, 4 runs (18 atoms): from 9 s (144 k-points, 5 steps) to 21 s (192 k-points, spin-polarised, 7 steps) on 16 vCPUs (AMD EPYC), summing to 64 s.", "r²SCAN+U single point with band energies, 2 runs (18 atoms, 384 k-points, spin-polarised): 16 s (bands at 19 k-points) and 23 s (bands at 93 k-points) on 16 vCPUs (AMD EPYC).", "Together these used 2.1 vCPU-hours."]}}